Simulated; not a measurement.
{"formula": "Y2Sc6O", "space_group": "I4/mmm", "property": "relaxed structure and formation energy", "method": {"name": "r²SCAN", "program": "dft", "known_error": "On alloys and other crystals with few anions or none in our tests, it missed measured formation enthalpies by 0.05 eV per atom and volumes by 1.5% on average. Its competing phases and elements may have used one too. Put on one zero, their energies agreed within 0.13 meV per atom in nine of ten, but about one magnetic run in fifty ended in another state."}, "notes": ["A learned potential took the relaxation's first steps, and DFT finished it. No distortion of lower symmetry was looked for, except any that an order of spins or orbitals brings, so the crystal may be unstable against one.", "The hull is built from a list of measured and predicted phases of these elements, in the same method. Most of those were relaxed by a learned potential and then loosely by DFT, which in a few left the potential's cell as it was.", "In our tests the cohesive energies of 22 transition metals missed by 0.4 eV per atom on average, and a compound carries its elements' errors in proportion.", "The states at the Fermi level are averaged over about 0.1 eV.", "A label such as Sc1 counts that element's sites, in the structure's order.", "The formation energy is relative to hcp Y (ferromagnetic in r²SCAN, unlike the real metal; the moments lower it by about 40 meV per atom), hcp Sc (ferromagnetic in r²SCAN, unlike the real metal; the moments lower it by about 40 meV per atom) and O₂ molecules.", "Our list of phases has no other structure of this formula, so none was compared.", "r²SCAN can give a metal moments that are too large, or that the real one lacks, and can choose the wrong order."], "caution": "Some of these results are doubtful; see the notes after them.", "values": {"formation_energy_eV_per_atom": -0.605, "energy_above_hull_meV_per_atom": 112, "cohesive_energy_eV_per_atom": 4.52, "band_gap_eV": 0.0, "states_at_fermi_level_per_eV_per_atom": 1.21, "unenhanced_sommerfeld_coefficient_mJ_per_K2_per_mol_of_atoms": 2.86, "density_g_per_cm3": 3.59, "volume_Å3_per_atom": 23.82, "magnetic_order": "antiferromagnetic", "kind_of_order_is_decided_in_this_method": false, "net_moment_μB_per_formula_unit": 0.0, "dimensions_of_bonding": 3, "is_polar": false, "nearest_neighbours_Å": {"Sc–O": 2.23, "Y–Sc": 3.29}, "neighbours": {"Y": "12 Sc (8 at 3.29 and 4 at 3.67 Å)", "Sc1": "1 O at 2.30 Å, 9 Sc (4 at 3.20, 4 at 3.40 and 1 at 3.42 Å) and 4 Y at 3.67 Å", "Sc2": "1 O at 2.23 Å, 6 Sc (2 at 3.16, 2 at 3.20 and 2 at 3.40 Å) and 4 Y at 3.29 Å", "O": "6 Sc (4 at 2.23 and 2 at 2.30 Å) [OSc₆ octahedron]"}, "lowest_mixture_of_other_formulas": [{"formula": "Sc", "share_of_atoms": 0.648}, {"formula": "Y3ScO6", "space_group": "R-3", "share_of_atoms": 0.185, "formation_energy_eV_per_atom": -3.873, "structure_is_by_analogy": true}, {"formula": "Y", "share_of_atoms": 0.167}], "energy_above_that_mixture_meV_per_atom": 112}, "structure": {"cell": {"a": 7.313, "c": 8.018}, "sites": [["Y", "4d", 0, 0.5, 0.25], ["Sc", "4e", 0, 0, 0.2865], ["Sc", "8h", 0.2158, 0.2158, 0], ["O", "2a", 0, 0, 0]], "relaxed_in": "r²SCAN", "before_relaxation": {"source": "a calculated one from the Alexandria database", "space_group": "Fm-3m", "cell": {"a": 9.447}, "sites": [["Y", "8c", 0.25, 0.25, 0.25], ["Sc", "24e", 0.2389, 0, 0], ["O", "4a", 0, 0, 0]]}}, "notes_on_the_results": {"notes": ["The crystal's relaxation began in space group Fm-3m with 9 atoms in the primitive cell, and didn't keep that symmetry.", "The magnetic order is undecided, since a start with parallel spins from this structure ends lower.", "Against the structure on which the magnetic orders were first compared, the lowest one's relaxation strains the crystal by up to 16.7% and shifts atoms by up to 0.46 Å.", "Relaxed from the crystal's structure, a start with parallel spins ends as low or lower, so the magnetic order is in doubt."]}, "run_times": {"relaxation_and_ground_state": ["The learned potential PET-MAD, first guess at the structure, which DFT may not use (9 atoms): 16 s on 4 vCPUs (AMD EPYC).", "r²SCAN single point, 26 runs: from 6 s (9 atoms, 6×6×6 k-mesh, light settings) to 2.9 min (9 atoms, 6×6×6 k-mesh, spin-polarised, light settings) on 4 vCPUs, summing to 20 min.", "r²SCAN single point, 5 runs (spin-polarised): from 19 s (9 atoms, 6×6×6 k-mesh, light settings) to 40 s (18 atoms, 256 k-points) on 16 vCPUs, summing to 2.6 min.", "r²SCAN relaxation (9 atoms, 6×6×6 k-mesh, spin-polarised, 4 steps): 11 s on 16 vCPUs (AMD EPYC).", "r²SCAN relaxation, 5 runs (18 atoms, spin-polarised): from 58 s (108 k-points, 4 steps) to 2.6 min (96 k-points, 8 steps) on 4 vCPUs, summing to 7.6 min.", "r²SCAN relaxation (18 atoms, 5×5×5 k-mesh, spin-polarised, 2 steps): 4 s on one H100 GPU.", "r²SCAN single point with band energies (18 atoms, 256 k-points, bands at 78 k-points, spin-polarised): 5 s on one H100 GPU.", "r²SCAN single point with band energies (18 atoms, 256 k-points, bands at 78 k-points, spin-polarised): 3.8 min on 4 vCPUs (Intel Xeon 6975P-C).", "Together these used 2.9 vCPU-hours and 8 s of an H100."]}}